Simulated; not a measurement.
{"formula": "Ti4CBi2", "space_group": "I4/mmm", "property": "magnetic moments under pressure", "method": {"name": "r²SCAN, from cells of slightly less and more volume with the shape and atoms relaxed, at 0 K", "program": "dft", "known_error": "In our tests of r²SCAN on three strongly magnetic metals, the net moment's fall with pressure was within 12% of the measured one in two of them, but three times too small in YFe₂, and in 29 crystals whose d ln m/d ln V was 1 or more, another meta-GGA found no magnetic order in half, and typically differed by a factor of two in the rest."}, "notes": ["The values leave out spin–orbit coupling.", "The remaining notes are on the crystal's structure and ground state.", "r²SCAN can give a metal moments that are too large, or that the real one lacks, and can choose the wrong order."], "values": {"log_moment_slope_with_log_volume": 4.2, "hydrostatic_bulk_modulus_GPa": 83.2}, "structure": {"cell": {"a": 4.257, "c": 14.409}, "sites": [["Ti", "4c", 0, 0.5, 0], ["Ti", "4e", 0, 0, 0.1437], ["C", "2a", 0, 0, 0], ["Bi", "4e", 0, 0, 0.351]], "relaxed_in": "r²SCAN", "starting_structure": "a calculated one from the Alexandria database"}, "ground_state": {"method": "r²SCAN", "program": "dft", "energy_above_hull_meV_per_atom": 32, "magnetic_order": "antiferromagnetic"}, "notes_on_the_results": {"notes": ["With 2% less and more volume (steps of 0.02 in ln V), and the shape and atoms relaxed, in the same magnetic order, the pressure changes by +1.77 and −1.56 GPa, which is a bulk modulus of 83.2 GPa. Each 1% of volume changes a by 0.34% and c by 0.33%.", "The integral of the spin density's size, which is 0.43 μB per atom, changes by −9.28% when squeezed and by +7.53% when stretched, so d ln m/d ln V is 4.20."]}, "run_times": {"this_property": ["r²SCAN relaxation in a fixed cell, 8 runs (14 atoms, 320 k-points, spin-polarised): from 66 s (2 steps) to 6.8 min (4 steps) on 16 vCPUs (Intel Xeon), summing to 19 min."]}}